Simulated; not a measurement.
{"formula": "V2RhIr", "space_group": "Cmmm", "property": "plasma frequency and Fermi velocity", "method": {"name": "r²SCAN", "program": "The DFT code and BoltzTraP2 26.3.1", "known_error": "In our tests on 28 metals, its plasma frequencies missed the measured ones by 13% in the median and were mostly too high, most of all in the magnets Fe and FeSn, at 1.7 and 2.6 times the measured."}, "notes": ["BoltzTraP2 interpolated the bands from 7825 irreducible k-points. The sums over the Fermi surface are at 300 K, without spin–orbit coupling. The plasma frequency is Drude's, unscreened. All electrons are taken to have one mean free path λ, which isn't calculated. Correlations that make electrons heavier are left out.", "These are the figures of the magnetic order that is given, and can change much with that order.", "The remaining notes are on the crystal's structure and ground state.", "r²SCAN can give a metal moments that are too large, or that the real one lacks, and can choose the wrong order."], "caution": "The crystal's structure or ground state is in some doubt; see the notes after the results.", "values": {"plasma_frequency_eV": 4.7, "rms_fermi_velocity_1e5_m_per_s": 3.72, "resistivity_times_mean_free_path_1e-16_ohm_m2": 9.67, "lowest_plasma_frequency_eV": 3.63, "highest_plasma_frequency_eV": 5.61, "resistivity_times_mean_free_path_along_best_axis_1e-16_ohm_m2": 6.28, "resistivity_times_mean_free_path_along_worst_axis_1e-16_ohm_m2": 17.0}, "structure": {"cell": {"a": 5.486, "b": 7.226, "c": 2.746}, "sites": [["V", "4e", 0.25, 0.25, 0], ["Rh", "2c", 0.5, 0, 0.5], ["Ir", "2d", 0, 0, 0.5]], "relaxed_in": "r²SCAN", "starting_structure": "a calculated one from the Alexandria database"}, "ground_state": {"method": "r²SCAN", "program": "dft", "energy_above_hull_meV_per_atom": 39, "magnetic_order": "antiferromagnetic"}, "notes_on_the_results": {"notes": ["The plasma frequency is 5.61 eV along c, 4.65 along b and 3.63 along a, with a root mean square of 4.70. On their own k-mesh, these sums have 0.83 states per eV and atom at the Fermi level.", "The resistivity times λ is 6.28 × 10⁻¹⁶ Ω m² along c, 10.8 along b and 17.0 along a, with a harmonic mean of 9.67.", "The remaining notes are on the crystal's structure and ground state.", "In its magnetic order, a distortion shifts atoms by up to 0.01 Å, which is averaged out in the structure that is given."]}, "run_times": {"this_property": ["r²SCAN single point with band energies, 44 runs (16 atoms, 936 k-points, spin-polarised): from 53 s to 3.2 min (both of those: bands at 340 k-points) on 16 vCPUs, summing to 87 min.", "BoltzTraP2, band interpolation and Boltzmann transport, 5 runs (16 atoms): from 8 s (34 bands, 81 irreducible k-points) to 68 s (36 bands, 2,835 irreducible k-points) on 4 vCPUs (Intel Xeon), summing to 1.9 min.", "BoltzTraP2, band interpolation and Boltzmann transport (16 atoms, 36 bands, 7,825 irreducible k-points): 4.2 min on 32 vCPUs (AMD EPYC).", "Together these used 26 vCPU-hours."]}}